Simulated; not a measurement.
{"molecule": "Nb(SH)5", "what": "The cross section and rate for the ionisation of pentakis(sulfanyl)niobium by electrons, with its polarisability, in the gas", "formula": "H5NbS5", "ligands": {"SH": "sulfanyl"}, "about": "Each species is calculated as one molecule in vacuum, in its lowest form found. Molecules are chosen to fill series, and some have never been made.", "series": ["The ions of NbX5, in the gas", "The ions of Nb(SH)ₙ, in the gas"], "method": {"structure": "The lowest form found of the neutral, a singlet, from starts that the learned potential OrbMol-v2 proposed. It was relaxed in ωB97X-D3(BJ), in PySCF.", "cross_section": "The binary-encounter-Bethe (BEB) model of Kim and Rudd (Phys. Rev. A 50, 3954), a formula with no fitted constant, on the binding and kinetic energies of Hartree–Fock orbitals from PySCF 2.15.1. Those are in def2-TZVP. The level with the largest share (93%) of the orbital that ωB97X-D3(BJ)'s ion lacks is moved to ωB97M-V's vertical ionisation energy, as is any that lies above that, and the others keep Hartree–Fock's energies, which are often too deep. The rates depend strongly on those levels, so they're rougher than the peak. It's the total over all the ions that a collision gives, but leaves out excitation followed by autoionisation. Orbitals of like energies are listed together. Atoms beyond Ne have that basis uncontracted, and SBKJC core potentials, after Huo and Kim (Chem. Phys. Lett. 319, 576). Ionisation from those cores is left out.", "on_G₀W₀'s_levels": "The same sum, on ωB97X-D3(BJ)'s orbitals in that basis, with their binding energies from PySCF's G₀W₀ (density-fitted, by analytic continuation), and with no level moved. Each estimates a band of the photoelectron spectrum, without spin–orbit coupling, though beyond about 20 eV a real band often breaks up into satellites. Levels that DFT puts deeper than 40 eV only keep DFT's energies, and are marked so. A level's make-up is Löwdin's, in the free atoms' orbitals.", "dipole_and_polarisability": "ωB97M-V without its VV10 term, in PySCF, with all electrons in x2c-TZVPPall and diffuse functions. The polarisability is the electronic part alone, from the dipole in small static fields."}, "checks_against_measurements": ["On 1 measured peak cross section of a transition metal's compound, BEB on Hartree–Fock's levels is off by 0.30 Å² (2.0%), but that is too few to judge. BEB on G₀W₀'s levels is off by 9.7%.", "The rates, and the cross sections away from the peak, aren't checked.", "On 23 measured first photoelectron bands of transition metals' compounds (mostly closed shells), G₀W₀ is off by a mean of 0.25 eV (2.6%) and at most 0.7 eV, which passes the limit of 5% that was set beforehand. Their deeper levels aren't checked.", "On 16 measured polarisabilities (of hydrides, halides, three metallocenes and OsO4), ωB97M-V is off by a mean of 0.31 Å³ (3.6%), which passes the limit of 6% that was set beforehand, as do its trends. It had no case like this one, so this counts as unchecked."], "vertical_ionisation_energy_eV": {"ωB97M-V": 9.09, "PBE0-D3(BJ)": 8.85, "r²SCAN-D4": 8.73, "B2GP-PLYP-D3(BJ)": 8.96, "CCSD(T)": 9.05}, "Hartree–Fock_orbitals_[binding_eV,kinetic_eV,electrons]": [[9.8, 19.4, 2, "moved to the ionisation energy"], [10.4, 19.9, 2], [10.9, 19.7, 4], [11.1, 22.2, 2], [11.7, 20.6, 2], [12.1, 20.8, 2], [12.8, 20.2, 2], [13.0, 23.9, 4], [14.8, 20.3, 2], [15.5, 19.5, 4], [16.1, 18.8, 4], [25.8, 13.3, 4], [26.4, 13.3, 4], [27.0, 11.5, 2], [49.3, 45.6, 6], [78.9, 31.2, 2]], "BEB_cross_section_Å²": {"10 eV": 0.2, "12 eV": 1.36, "15 eV": 4.75, "20 eV": 10.7, "30 eV": 17.9, "50 eV": 22.8, "70 eV": 23.3, "100 eV": 21.9, "200 eV": 16.6, "500 eV": 9.37, "1000 eV": 5.59}, "its_peak": {"eV": 64, "Å²": 23.4}, "BEB_rate_coefficient_for_Maxwellian_electrons_m³_per_s": {"kT = 2 eV": {"value": 7.8e-16, "with_the_methods'_highest_and_lowest_ionisation_energies": [7.8e-16, 8.6e-16]}, "kT = 3 eV": {"value": 6.2e-15, "with_the_methods'_highest_and_lowest_ionisation_energies": [6.2e-15, 6.5e-15]}, "kT = 5 eV": {"value": 3.8e-14, "with_the_methods'_highest_and_lowest_ionisation_energies": [3.8e-14, 3.9e-14]}, "kT = 10 eV": {"value": 1.8e-13, "with_the_methods'_highest_and_lowest_ionisation_energies": [1.8e-13, 1.9e-13]}}, "on_G₀W₀'s_levels": {"G₀W₀_levels_[binding_eV,kinetic_eV,electrons,make-up]": [[9.2, 19.8, 2, "98% S 3p"], [9.8, 20.3, 2, "91% S 3p"], [10.1, 19.6, 2, "93% S 3p"], [10.2, 22.1, 4, "84% S 3p"], [10.9, 21.6, 4, "77% S 3p"], [11.7, 22.3, 4, "73% S 3p"], [11.8, 25.5, 2, "68% S 3p, 25% Nb 4d"], [13.5, 20.4, 2, "62% S 3p, 23% H 1s"], [14.2, 19.5, 4, "59% S 3p, 23% H 1s"], [14.7, 18.8, 4, "55% S 3p, 23% H 1s"], [21.9, 13.4, 4, "73% S 3s"], [22.4, 13.3, 4, "72% S 3s"], [22.9, 11.7, 2, "67% S 3s"], [43.7, 45.3, 6, "98% Nb 4p", "DFT's"], [69.0, 31.3, 2, "97% Nb 4s", "DFT's"]], "BEB_cross_section_Å²": {"10 eV": 0.215, "12 eV": 2.28, "15 eV": 6.67, "20 eV": 13.5, "30 eV": 21.6, "50 eV": 26.7, "70 eV": 26.8, "100 eV": 25.0, "200 eV": 18.7, "500 eV": 10.5, "1000 eV": 6.21}, "its_peak": {"eV": 60, "Å²": 27.0}, "BEB_rate_coefficient_for_Maxwellian_electrons_m³_per_s": {"kT = 2 eV": 1.1e-15, "kT = 3 eV": 8.5e-15, "kT = 5 eV": 5e-14, "kT = 10 eV": 2.3e-13}, "agreement": "Its first level, at 9.19 eV, is 1% above ωB97M-V's vertical ionisation energy. Its peak is 16% above that on Hartree–Fock's levels, and its rate at kT = 3 eV is 38% above theirs."}, "in_ωB97M-V": {"dipole_moment_D": 1.17, "mean_polarisability_Å³": 24.3}, "atoms_in_ωB97X-D3(BJ)_Å": "Nb 0.000 0.000 0.000; S -0.255 0.374 -2.297; H 0.647 1.365 -2.373; S -1.728 -1.612 -0.205; H -2.627 -0.686 -0.583; S 2.234 0.788 0.156; H 2.884 -0.211 -0.455; S 1.066 -1.877 1.030; H 0.110 -2.817 1.024; S -0.907 1.718 1.275; H -0.668 1.036 2.410", "run_times": ["ωB97X-D3(BJ) relaxations of a neutral species, with its vibrations, and its single points in four functionals and with spin–orbit coupling, and its ions at that structure, its Hartree–Fock orbitals and its dipole in small fields, in PySCF (11 atoms): 1,709 s on 8 vCPUs (AMD EPYC).", "ωB97X-D3(BJ) single points of a neutral and its cation, with the neutral's Hartree–Fock orbitals and G0W0 levels, in PySCF (11 atoms): 149 s on 8 vCPUs (AMD EPYC)."]}